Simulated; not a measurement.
{"formula": "Hf2Ir2BiSb", "space_group": "Pm", "property": "refractive index and optical absorption", "method": {"name": "r²SCAN with spin–orbit coupling, by independent particles, with the shift that would give HSE06's gap without the coupling, and without excitons, local fields or phonons", "program": "dft", "known_error": "In our tests it missed 15 measured gaps of compounds of Tl, Pb or Bi by 0.4 eV on average, mostly too low, and eight refractive indices were 4% too high."}, "notes": ["Each transition is smeared by 0.1 eV, which limits how well an onset is placed.", "The onsets share the error of HSE06's gap. In our tests on nine compounds of Pd, Pt or Ir without moments, none an oxide, fluoride or chloride, HSE06 missed the measured gap by 0.3 eV on average, either way.", "The remaining notes are on the crystal's structure and ground state.", "The ground state's band edges weren't searched for again with spin–orbit coupling, so its gap with that may be too wide. The ground state's two gaps alone don't show whether spin–orbit coupling has inverted the bands.", "Without spin–orbit coupling, the gap in r²SCAN of a compound of Pb, Bi or Po can be far wider than the real one, as it is in PbTe and Bi₂Te₃.", "With spin–orbit coupling a gap in r²SCAN is usually too narrow, unless the bands are inverted, so it needn't be nearer the real one than the gap without."], "caution": "Some of these results are doubtful; see the notes after them.", "values": {"refractive_index_at_long_wavelengths": 3.98, "electronic_permittivity": 15.9, "refractive_index_at_589_nm": 4.4, "refractive_index_at_589_nm_by_polarisation": {"at 49° from c": 4.37, "along b": 4.39, "at 29° from a": 4.43}, "birefringence_at_long_wavelengths": 0.016, "birefringence_at_589_nm": 0.062, "abbe_number": null, "onset_of_direct_absorption_at_1_per_μm_eV": 0.68, "onset_above_band_gap_eV": 0.0, "onset_of_direct_absorption_at_10_per_μm_eV": 2.07, "direct_absorption_at_589_nm_per_μm": 11, "efficiency_of_an_ideal_solar_cell_0.5_μm_thick_by_direct_absorption_percent": 20.9}, "structure": {"cell": {"a": 11.012, "b": 4.493, "c": 11.021, "beta": 109.49}, "sites": [["Hf", "1a", 0, 0, 0], ["Hf", "1a", 0.2467, 0, 0.7486], ["Hf", "1a", 0.4979, 0, 0.4952], ["Hf", "1a", 0.7467, 0, 0.2477], ["Hf", "1b", 0.1219, 0.5, 0.3691], ["Hf", "1b", 0.3712, 0.5, 0.1248], ["Hf", "1b", 0.6245, 0.5, 0.8744], ["Hf", "1b", 0.8738, 0.5, 0.6226], ["Ir", "1a", 0.0027, 0, 0.7524], ["Ir", "1a", 0.2468, 0, 0.4911], ["Ir", "1a", 0.4964, 0, 0.2516], ["Ir", "1a", 0.752, 0, 0.002], ["Ir", "1b", 0.1232, 0.5, 0.1231], ["Ir", "1b", 0.3686, 0.5, 0.8737], ["Ir", "1b", 0.6245, 0.5, 0.6189], ["Ir", "1b", 0.8678, 0.5, 0.3682], ["Bi", "1a", 0.4978, 0, 0.999], ["Bi", "1a", 0.749, 0, 0.7486], ["Bi", "1a", 0.9976, 0, 0.4972], ["Bi", "1b", 0.3729, 0.5, 0.6225], ["Sb", "1a", 0.2474, 0, 0.2468], ["Sb", "1b", 0.1227, 0.5, 0.874], ["Sb", "1b", 0.6223, 0.5, 0.372], ["Sb", "1b", 0.8733, 0.5, 0.1231]], "relaxed_in": "r²SCAN", "starting_structure": "a calculated one from the Open Quantum Materials Database"}, "ground_state": {"method": "r²SCAN", "program": "dft", "energy_above_hull_meV_per_atom": 0, "magnetic_order": "none"}, "notes_on_the_results": {"notes": ["Every transition is moved up by 0.31 eV, which without the coupling would make the least direct gap 0.80 eV, as in HSE06. The coupling narrows r²SCAN's least direct gap by 0.12 eV, to 0.36 eV, which the shift makes 0.68 eV. It narrows r²SCAN's band gap by 0.12 eV, and the same change turns the 0.80 eV in HSE06 into 0.68 eV.", "Up to 8 eV, the mean ε₂, smoothed by 0.1 eV, has a peak of 23 at 3.9 eV.", "Light of 589 nm lies above the direct gap, so the index there is the real part of a complex one, which we haven't tested and which can change fast with the wavelength. The mean index rises by 0.4365 from 656 to 486 nm, for an Abbe number of 7.8, which doesn't count, since the crystal absorbs at or near those wavelengths.", "Sunlight (AM1.5G) offers 61.1 mA/cm² above the band gap of 0.68 eV, of which a film 500 nm thick on a mirror, with no reflection at its front, absorbs 56.8. With only the radiative loss of a perfect absorber with that gap, a film's efficiency would be 20.9%.", "Without the coupling, by the same functional and shift, absorption would reach 1 per μm at 0.80 eV, which is at its band gap of 0.80 eV; at 589 nm the absorption would be 10 per μm and the index 4.40; a film's efficiency would be 23.9%.", "The coupling could be strong enough here to have inverted the bands, which this crystal's symmetry wouldn't show. If it has, this isn't an ordinary insulator's spectrum."]}, "run_times": {"this_property": ["r²SCAN single point (24 atoms, 16 k-points): 58 s on 4 vCPUs (Intel Xeon).", "HSE06 single point with band energies (24 atoms, 48 k-points, bands at 5 k-points): 2.9 min on 32 vCPUs (Intel Xeon).", "r²SCAN+SOC single point with band energies (24 atoms, 36 k-points, with a search for the band edges over many further k-points): 1.8 min on 16 vCPUs (Intel Xeon).", "r²SCAN+SOC ground state and band symmetries (24 atoms, 96 k-points): 67 min on 16 vCPUs (Intel Xeon).", "r²SCAN+SOC single point with independent-particle optics (24 atoms, 48 k-points, 384-point k-mesh for the optics, 818 bands): 36 min on 16 vCPUs (Intel Xeon).", "r²SCAN single point with independent-particle optics, 2 runs (24 atoms, 409 bands): 7.3 min (72 k-points, 36-point k-mesh for the optics, k·p interpolation between the k-points) and 7.5 min (48 k-points, 384-point k-mesh for the optics) on 16 vCPUs.", "Together these used 34 vCPU-hours."]}}